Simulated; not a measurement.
{"formula": "Sr2RhPdAl4", "space_group": "Amm2", "property": "Bader charges", "method": {"name": "r²SCAN, with Bader's analysis of the density", "program": "our DFT code", "known_error": "In our tests on over 100 crystals, our DFT code's and VASP's mean charges of an element differed by 0.01 e in the median, and by about 0.3 e at most, in perchlorates, where our DFT code's match a calculation with all the electrons."}, "notes": ["Sites are numbered by element in the order of the structure's list, and are given only where an element's atoms differ by 0.05 e or more.", "A Bader charge is not an oxidation state: in a salt it's usually smaller, and in an alloy it also counts how the atoms share the space.", "Our own script averages the atoms' charges, and gives any maximum of the density on a bond between two like atoms of a non-metal or metalloid to those atoms.", "Electrons between the atoms, as in an electride, count as an atom's unless the density has a maximum there."], "structure": {"cell": {"a": 7.378, "b": 4.243, "c": 11.401}, "sites": [["Sr", "2a", 0, 0, 0], ["Sr", "2b", 0.5, 0, 0.0931], ["Rh", "2a", 0, 0, 0.2647], ["Pd", "2b", 0.5, 0, 0.8259], ["Al", "4c", 0.1838, 0, 0.7305], ["Al", "4c", 0.308, 0, 0.3618]], "relaxed_in": "r²SCAN", "starting_structure": "a calculated one from the Open Quantum Materials Database"}, "values": {"mean_charges_e": {"Sr": 1.34, "Rh": -3.59, "Pd": -3.0, "Al": 0.98}, "charges_of_unlike_sites_e": {"Al1": 1.02, "Al2": 0.93}, "mean_basin_volumes_Å3": {"Sr": 20.6, "Rh": 36.7, "Pd": 34.3, "Al": 16.6}}, "ground_state": {"method": "r²SCAN", "program": "our DFT code", "energy_above_hull_meV_per_atom": 13, "magnetic_order": "none"}, "run_times": {"this_property": ["Our DFT code, r²SCAN single point with Bader charges (8 atoms, 540 k-points): 42 s on 4 vCPUs (AMD EPYC)."]}}